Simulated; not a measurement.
{"formula": "LaPd2Ag", "space_group": "R-3m", "property": "orbital make-up of the electronic states", "method": {"name": "r²SCAN, with Löwdin's projections of the states", "program": "our DFT code", "known_error": "In our tests on 61 crystals, our DFT code and VASP agreed within 0.05 eV on a centre and 1 point on a share nine times in ten, but another choice of orbitals often changes a share by 10 to 60% of itself, and typically moves a centre by 0.1 eV, or by 0.3 for an early metal's d and 0.7 for a metal's p."}, "notes": ["Our DFT code projects the states on free atoms' orbitals, made orthogonal by Löwdin's method, and our own script averages over energy, so counts and shares are approximate.", "A shell's centre is the mean energy of the middle 80% of its filled states, over all its element's atoms, and its marks are the means around their 10% and 90% points. Its count includes its share of the bonds, so a formally empty shell has one too.", "Energies are from the Fermi level, and states are counted down to −12 eV, or −17 for La 5d. A shell may have gaps between its marks, so its centre is a mean and needn't be a level. Weight in a distant band can pull a mark far out, and the centre too.", "Densities of states are of both spins, and are converged to about 5%, except beside narrow peaks and in dips. Those at the Fermi level are averaged over about 0.1 eV, so beside a steep edge they take in its tail.", "The rest of the states lies in shells that aren't named, such as most elements' outer s, or in no orbital, as between the atoms. Most metals' empty p shells aren't projected on, so their neighbours' counts and shares take in part of that weight.", "The d shell of La is wide enough to take in part of the neighbours' states, so its weight in the filled states and at the Fermi level can be too high.", "The f shell of La is empty in the free atom, so its count is mixed in from other states, and its weight in the filled states and at the Fermi level depends much on the projection."], "structure": {"cell": {"a": 4.612, "c": 13.927}, "sites": [["La", "3a", 0, 0, 0], ["Pd", "6c", 0, 0, 0.2107], ["Ag", "3b", 0, 0, 0.5]], "relaxed_in": "r²SCAN", "starting_structure": "a calculated one from the Alexandria database"}, "values": {"filled_shells": {"La 5d": {"electrons_per_atom": 1.9, "centre_eV": -2.51, "lower_mark_eV": -4.9, "upper_mark_eV": -0.3}, "La 4f": {"electrons_per_atom": 0.2, "centre_eV": -2.4, "lower_mark_eV": -4.4, "upper_mark_eV": -0.5}, "Pd 4d": {"electrons_per_atom": 9.4, "centre_eV": -2.79, "lower_mark_eV": -4.5, "upper_mark_eV": -1.7}, "Ag 4d": {"electrons_per_atom": 9.8, "centre_eV": -4.74, "lower_mark_eV": -5.4, "upper_mark_eV": -2.7}}, "states_at_the_fermi_level_per_eV_per_atom": 0.43, "mean_states_per_eV_per_atom_in_ranges_from_the_fermi_level": {"−1.5 to 0 eV": 0.45, "−0.3 to 0 eV": 0.43, "0 to 0.3 eV": 0.43, "0 to 1.5 eV": 0.57}, "shares_at_the_fermi_level_percent": {"La 5d": 42, "Pd 4d": 15, "Ag 4d": 4, "La 4f": 3, "the rest": 36}, "states_at_the_fermi_level_per_eV_per_atom_of_its_element": {"La 5d": 0.72, "La 4f": 0.045, "Pd 4d": 0.13, "Ag 4d": 0.07}}, "ground_state": {"method": "r²SCAN", "program": "our DFT code", "energy_above_hull_meV_per_atom": 74, "magnetic_order": "none"}, "notes_on_the_results": {"notes": ["Within 1.5 eV of the Fermi level the density of states, per eV and atom and averaged over about 0.1 eV, is highest (1.02) at +1.20 eV. Within 1.5 eV of the Fermi level it is lowest (0.13) at −1.15 eV."]}, "run_times": {"this_property": ["Our DFT code, r²SCAN single point with density of states (4 atoms, 9×9×9 k-mesh, 17×17×17 k-mesh for the density of states): 56 s on 4 vCPUs (Intel Xeon)."]}}